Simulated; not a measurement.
{"formula": "LaMg", "space_group": "Pm-3m", "property": "phonon-limited electrical resistivity", "method": {"name": "Harmonic phonons and their coupling to the electrons by linear response in r²SCAN, without spin–orbit coupling, and then the Boltzmann equation, whose result our own script scales to the converged plasma energy", "program": "dft", "known_error": "In our tests it gave 0.35 to 1.6 times the measured resistivities of 37 compounds, and typically 0.85 times."}, "notes": ["The mesh of phonons stands for a supercell 14 Å wide. The electrons' smearing of 0.4 eV, with which the phonons were calculated, can hide a weak charge-density wave. For the sums over the Fermi surface, the phonons and their coupling were interpolated onto a much denser mesh.", "The mean free path isn't scaled to the converged plasma energy, and its convergence with the mesh for the Fermi surface wasn't checked. With an eighth of the points on the mesh for the Fermi surface, the resistivity comes out within 1%, and the wire's differs by under 1%. The full mesh's density of states is within 3% of the converged one. The phonons' own mesh wasn't refined.", "Spin fluctuations are left out, and if they are strong here they would add to the resistivity.", "In our tests on 20 superconductors, λ in r²SCAN was typically 1.5 times the value inferred from experiment."], "caution": "Some of these results are doubtful; see the notes after them.", "values": {"resistivity_300K_microohm_cm": 59, "resistivity_rise_300K_percent_per_K": 0.35, "resistivity_77K_microohm_cm": 12, "resistivity_of_8nm_wire_along_best_of_three_axes_300K_microohm_cm": 69, "current_weighted_mean_free_path_300K_nm": 3.0, "drude_lifetime_300K_fs": 6.4, "electronic_thermal_conductivity_by_wiedemann_franz_300K_W_per_m_K": 12, "plasma_energy_eV": 3.6, "root_mean_square_fermi_speed_1e6_m_per_s": 0.37, "states_of_both_spins_at_fermi_level_per_eV_per_atom": 1.14, "electron_phonon_coupling_lambda": 0.62, "transport_electron_phonon_coupling": 0.68, "phonon_energy_below_which_half_of_the_transport_coupling_lies_meV": 8.4, "phonon_energy_below_which_half_of_the_resistivity_at_77K_lies_meV": 7.7}, "structure": {"cell": {"a": 3.98}, "sites": [["La", "1a", 0, 0, 0], ["Mg", "1b", 0.5, 0.5, 0.5]], "relaxed_in": "r²SCAN", "starting_structure": "a measured one from the Crystallography Open Database"}, "ground_state": {"method": "r²SCAN", "program": "dft", "energy_above_hull_meV_per_atom": 0, "magnetic_order": "none"}, "notes_on_the_results": {"notes": ["The density of states is averaged over much less than 0.1 eV, and a mean over that range differs from it.", "In μΩ cm, the resistivity is 1207 times the transport coupling, λ_tr, over the square of the plasma energy in eV, times 0.98 for how fully 300 K excites the phonons, and times 0.95 for the rest: the current favours the states that scatter least, and the bands change within kT of the Fermi level. The rise with temperature and the value at 77 K are by Ziman's formula, which at 77 K lay 10 to 80% above the full Boltzmann equation in our tests.", "The mean free path is so short that a real crystal's resistivity would begin to saturate, below the value given. The wire is a square one along an edge of the cubic cell, whose walls scatter every electron diffusely. Wires in other directions may differ: in our two tests on cubic metals, they gave up to 7% more in NiAl, and about twice as much in ReO₃."]}, "run_times": {"this_property": ["r²SCAN single point (2 atoms, 128 k-points): 6 s on 4 vCPUs (AMD EPYC).", "r²SCAN relaxation, 2 runs (2 atoms, 2 steps): 7 s (1,458 k-points) and 7 s (3,456 k-points) on 4 vCPUs (AMD EPYC).", "r²SCAN DFPT electron–phonon coupling with its ground state, Boltzmann resistivity and Eliashberg equations (2 atoms, 864 k-points, 32-point q-mesh, 23,328-point fine k- and q-mesh): 4.0 min on 16 vCPUs (AMD EPYC).", "Together these used 65 vCPU-minutes."]}}